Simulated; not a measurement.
{"formula": "La6CN3F2", "space_group": "C2/m", "property": "electric field gradients and quadrupole couplings", "method": {"name": "r²SCAN", "program": "dft", "known_error": "In our tests on 74 crystals, 83 quadrupole couplings of various elements lay typically 10% from the measured ones, and within 25% four times in five, though small ones can be far off."}, "notes": ["The gradients are for atoms at rest. Vzz is the tensor's principal value of largest size. A coupling is the size of eQVzz/h, for the isotope's tabulated quadrupole moment Q (Stone, IAEA, INDC(NDS)-0833, 2021). A site's number counts its element's sites in the structure's order."], "caution": "Some of these results are doubtful; see the notes after them.", "values": {"sites": {"La1": {"Vzz_1e21_V_per_m2": -19.7, "asymmetry": 0.09, "isotope": "139La", "quadrupole_coupling_size_MHz": 98.2, "highest_NQR_line_MHz": 21.0}, "La2": {"Vzz_1e21_V_per_m2": -18.0, "asymmetry": 0.13, "isotope": "139La", "quadrupole_coupling_size_MHz": 89.6, "highest_NQR_line_MHz": 19.2}, "C": {"Vzz_1e21_V_per_m2": -0.71, "asymmetry": 0.11}, "N1": {"Vzz_1e21_V_per_m2": 1.03, "asymmetry": 0.06, "Vzz_axis": "at 82° to its shortest bond (to La)", "isotope": "14N", "quadrupole_coupling_size_MHz": 0.51, "highest_NQR_line_MHz": 0.39}, "N2": {"Vzz_1e21_V_per_m2": -0.52, "asymmetry": 0.52, "Vzz_axis": "towards a neighbouring La", "isotope": "14N", "quadrupole_coupling_size_MHz": 0.257, "highest_NQR_line_MHz": 0.226}, "F": {"Vzz_1e21_V_per_m2": 0.24, "asymmetry": 0.24}}}, "structure": {"cell": {"a": 6.47, "b": 11.249, "c": 6.564, "beta": 109.51}, "sites": [["La", "4i", 0.2368, 0, 0.7387], ["La", "8j", 0.249, 0.1604, 0.2688], ["C", "2a", 0, 0, 0], ["N", "2d", 0, 0.5, 0.5], ["N", "4h", 0, 0.1584, 0.5], ["F", "4g", 0, 0.331, 0]], "relaxed_in": "r²SCAN", "starting_structure": "a calculated one from the Alexandria database"}, "ground_state": {"method": "r²SCAN", "program": "dft", "energy_above_hull_meV_per_atom": 25, "magnetic_order": "none"}, "notes_on_the_results": {"notes": ["By Löwdin's projections, N1's p orbital along the axis of Vzz holds 1.35 electrons, and the two across it 1.37 each on average; N2's p orbital along the axis of Vzz holds 1.37 electrons, and the two across it 1.36 each on average. These counts move charge from anions to cations, so they compare only between sites with like neighbours, and to about 0.03 electron. In our tests an imbalance of under 0.2 electron followed the gradient poorly.", "At La1, La2, C and F, a coarser mesh of k-points may change the gradient by up to a quarter, or by 0.04 × 10²¹ V/m² where it is small."]}, "run_times": {"this_property": ["r²SCAN single point with electric field gradients, 2 runs (12 atoms): 17 s (448 k-points) and 21 s (840 k-points) on 16 vCPUs (AMD EPYC).", "r²SCAN single point (12 atoms, 448 k-points): 20 s on 16 vCPUs (AMD EPYC).", "Together these used 15 vCPU-minutes."]}}